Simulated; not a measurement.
{"formula": "AgMgRhF6", "space_group": "P-31c", "property": "orbital make-up of the electronic states", "method": {"name": "r²SCAN, with Löwdin's projections of the states", "program": "our DFT code", "known_error": "In our tests on 61 crystals, our DFT code and VASP agreed within 0.05 eV on a centre and 1 point on a share nine times in ten, but another choice of orbitals often changes a share by 10 to 60% of itself, and typically moves a centre by 0.1 eV, or by 0.3 for an early metal's d and 0.7 for a metal's p."}, "notes": ["Our DFT code projects the states on free atoms' orbitals, made orthogonal by Löwdin's method, and our own script averages over energy, so counts and shares are approximate.", "A shell's centre is the mean energy of the middle 80% of its filled states, over all its element's atoms, and its marks are the means around their 10% and 90% points. Its count includes its share of the bonds, so a formally empty shell has one too.", "What a shell has below the lowest energy that is counted, as in the 2s bands of N, O and F, is left out, so its count can be short.", "Energies are from the valence-band top, and states are counted down to −12 eV. A shell may have gaps between its marks, so its centre is a mean and needn't be a level. Weight in a distant band can pull a mark far out, and the centre too.", "The shares of the highest filled and the lowest empty state are means over any states that are degenerate with them. Those within 0.3 eV can differ, since a flatter band nearby can outweigh that state.", "The rest of the states lies in shells that aren't named, such as most elements' outer s, or in no orbital, as between the atoms. Most metals' empty p shells aren't projected on, so their neighbours' counts and shares take in part of that weight.", "The remaining notes are on the crystal's structure and ground state.", "r²SCAN puts Cu's and Ag's filled d levels too high, so such a compound's gap is typically 1 to 2 eV too narrow, and can close."], "values": {"filled_shells": {"Ag 4d": {"electrons_per_atom": 9.9, "centre_eV": -0.89, "lower_mark_eV": -2.0, "upper_mark_eV": -0.2}, "Rh 4d": {"electrons_per_atom": 7.1, "centre_eV": -2.14, "lower_mark_eV": -6.4, "upper_mark_eV": -0.2}, "F 2p": {"electrons_per_atom": 5.7, "centre_eV": -4.76, "lower_mark_eV": -6.3, "upper_mark_eV": -3.1}}, "shares_within_0.3_eV_of_the_valence_band_top_percent": {"Ag 4d": 48, "Rh 4d": 31, "F 2p": 19, "the rest": 2}, "shares_within_0.3_eV_of_the_conduction_band_bottom_percent": {"Rh 4d": 66, "F 2p": 27, "Ag 4d": 1, "the rest": 6}, "shares_of_the_highest_filled_state_percent": {"Ag 4d": 45, "Rh 4d": 32, "F 2p": 22, "the rest": 1}, "shares_of_the_lowest_empty_state_percent": {"Rh 4d": 65, "F 2p": 24, "the rest": 11}}, "structure": {"cell": {"a": 5.255, "c": 10.422}, "sites": [["Ag", "2b", 0, 0, 0], ["Mg", "2c", "1/3", "2/3", 0.25], ["Rh", "2d", "2/3", "1/3", 0.25], ["F", "12i", 0.0013, 0.3598, 0.648]], "relaxed_in": "r²SCAN", "starting_structure": "a calculated one from the Alexandria database"}, "ground_state": {"method": "r²SCAN", "program": "our DFT code", "energy_above_hull_meV_per_atom": 30, "magnetic_order": "none"}, "run_times": {"this_property": ["Our DFT code, r²SCAN single point with density of states (18 atoms, 108 k-points, 864-point k-mesh for the density of states): 15 s on 16 vCPUs (AMD EPYC)."]}}